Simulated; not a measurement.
{"formula": "MoNi2Ru", "space_group": "I-4m2", "property": "relaxed structure and formation energy", "method": {"name": "r²SCAN", "program": "dft", "known_error": "On alloys and other crystals with few anions or none in our tests, it missed measured formation enthalpies by 0.05 eV per atom and volumes by 1.5% on average. Its competing phases and elements may have used any of our builds. Put on one zero, their energies agreed within 0.13 meV per atom in nine of ten, but about one magnetic run in fifty ended in another state."}, "notes": ["A learned potential took the relaxation's first steps, and DFT finished it. No distortion of lower symmetry was looked for, except any that an order of spins or orbitals brings, so the crystal may be unstable against one.", "The hull is built from a list of measured and predicted phases of these elements, in the same method. Most of those were relaxed by a learned potential and then loosely by DFT, which in a few left the potential's cell as it was.", "In our tests the cohesive energies of 22 transition metals missed by 0.4 eV per atom on average, and a compound carries its elements' errors in proportion.", "The states at the Fermi level are averaged over about 0.1 eV.", "A label such as Ni1 counts that element's sites, in the structure's order.", "The formation energy is relative to bcc Mo, ferromagnetic fcc Ni and hcp Ru.", "Our list of phases has no other structure of this formula, so none was compared."], "values": {"formation_energy_eV_per_atom": -0.005, "energy_above_hull_meV_per_atom": 48, "cohesive_energy_eV_per_atom": 5.31, "band_gap_eV": 0.0, "states_at_fermi_level_per_eV_per_atom": 0.85, "unenhanced_sommerfeld_coefficient_mJ_per_K2_per_mol_of_atoms": 2.01, "density_g_per_cm3": 10.44, "volume_Å3_per_atom": 12.5, "magnetic_order": "none", "dimensions_of_bonding": 3, "is_polar": false, "nearest_neighbours_Å": {"Mo–Ni": 2.6, "Mo–Ru": 2.6, "Ni–Ni": 2.6}, "neighbours": {"Mo": "8 Ni (4 at 2.60 and 4 at 2.61 Å) and 4 Ru at 2.60 Å [cuboctahedron]", "Ni1": "4 Ni at 2.60 Å, 4 Ru at 2.60 Å and 4 Mo at 2.61 Å [cuboctahedron]", "Ni2": "4 Mo at 2.60 Å, 4 Ni at 2.60 Å and 4 Ru at 2.61 Å [cuboctahedron]", "Ru": "4 Mo at 2.60 Å and 8 Ni (4 at 2.60 and 4 at 2.61 Å) [cuboctahedron]"}, "shortest_distances_of_other_pairs_Å": {"Mo–Mo": 3.69, "Ru–Ru": 3.69}, "lowest_mixture_of_other_formulas": [{"formula": "MoNi3", "space_group": "Pmmn", "share_of_atoms": 0.667, "formation_energy_eV_per_atom": -0.054, "structure_is_from": "the Materials Project"}, {"formula": "MoRu3", "space_group": "P6_3/mmc", "share_of_atoms": 0.333, "formation_energy_eV_per_atom": -0.05, "structure_is_from": "the Materials Project"}], "energy_above_that_mixture_meV_per_atom": 48}, "structure": {"cell": {"a": 3.691, "c": 7.341}, "sites": [["Mo", "2a", 0, 0, 0], ["Ni", "2b", 0, 0, 0.5], ["Ni", "2c", 0, 0.5, 0.25], ["Ru", "2d", 0, 0.5, 0.75]], "relaxed_in": "r²SCAN", "before_relaxation": {"source": "a calculated one from the Alexandria database", "space_group": "I-4m2", "cell": {"a": 3.722, "c": 7.438}, "sites": [["Mo", "2a", 0, 0, 0], ["Ni", "2b", 0, 0, 0.5], ["Ni", "2c", 0, 0.5, 0.25], ["Ru", "2d", 0, 0.5, 0.75]]}}, "notes_on_the_results": {"notes": ["No lower state came from starting with parallel or opposed spins."]}, "run_times": {"relaxation_and_ground_state": ["The learned potential PET-OMat, first guess at the structure, which DFT may not use (4 atoms): 6 s on 4 vCPUs (AMD EPYC).", "r²SCAN single point, 8 runs: from 5 s (4 atoms, 200 k-points, spin-polarised) to 36 s (8 atoms, 300 k-points, spin-polarised, light settings) on 4 vCPUs, summing to 1.7 min.", "r²SCAN relaxation (4 atoms, 800 k-points, 5 steps): 14 s on 4 vCPUs (Intel Xeon).", "r²SCAN relaxation (4 atoms, 4,500 k-points, 4 steps): 14 s on 16 vCPUs (Intel Xeon).", "r²SCAN single point with band energies (4 atoms, 864 k-points, bands at 336 k-points): 12 s on 4 vCPUs (AMD EPYC).", "Together these used 13 vCPU-minutes."]}}